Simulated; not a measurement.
{"formula": "CsNdTe2", "space_group": "R-3m", "property": "Bader charges", "method": {"name": "r²SCAN+rVV10, with Bader's analysis of the density", "program": "our DFT code", "known_error": "In our tests on ten compounds of lanthanides with 4f in the core, our DFT code's charge on the lanthanide was 0.03 to 0.08 e higher than VASP's, and no other element's differed by more."}, "notes": ["A Bader charge is not an oxidation state: in a salt it's usually smaller, and in an alloy it also counts how the atoms share the space.", "Our own script averages the atoms' charges, and gives any maximum of the density on a bond between two like atoms of a non-metal or metalloid to those atoms.", "The values leave out spin–orbit coupling.", "The remaining notes are on the crystal's structure and ground state.", "Nd is calculated as trivalent, with its 4f electrons held in the core, so their moment and levels are left out. Its PAW file is pslibrary's, regenerated with an added f projector that was set by agreement with VASP.", "The gap in r²SCAN+rVV10 is typically 20 to 30% too narrow, by our tests.", "With spin–orbit coupling a gap in r²SCAN+rVV10 is usually too narrow, so it needn't be nearer the real one than the gap without.", "The ground state's values with spin–orbit coupling are our DFT code's without it, plus the changes that VASP finds in r²SCAN, since our DFT code can't add it with our PAW files that hold 4f electrons in the core."], "caution": "The crystal's structure or ground state is in some doubt; see the notes after the results.", "structure": {"cell": {"a": 4.624, "c": 26.644}, "sites": [["Cs", "3a", 0, 0, 0], ["Nd", "3b", 0, 0, 0.5], ["Te", "6c", 0, 0, 0.2324]], "relaxed_in": "r²SCAN+rVV10", "starting_structure": "a measured one from the Crystallography Open Database"}, "values": {"mean_charges_e": {"Cs": 0.76, "Nd": 1.79, "Te": -1.27}, "mean_basin_volumes_Å3": {"Cs": 40.5, "Nd": 21.8, "Te": 51.0}}, "ground_state": {"method": "r²SCAN+rVV10", "program": "our DFT code", "energy_above_hull_meV_per_atom": 0, "magnetic_order_without_4f_moments": "none"}, "notes_on_the_results": {"notes": ["The remaining notes are on the crystal's structure and ground state.", "The ground state's band edges weren't searched for again with spin–orbit coupling, so its gap with that may be too wide."]}, "run_times": {"this_property": ["Our DFT code, r²SCAN+rVV10 single point with Bader charges (4 atoms, 256 k-points): 18 s on 4 vCPUs (AMD EPYC)."]}}